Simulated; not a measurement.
{"material": "amorphous SiO₂/largely crystalline HfO₂ with an oxide layer of 50% Ca and 50% Sc", "family": "dipole layers between amorphous silica and largely crystalline hafnia", "design": {"dopant": "Sc", "codopant": "Ca", "share": 50}, "added_cations_1e14_per_cm2": {"Ca": 3.63, "Sc": 3.63}, "method": "Learned potentials made this structure. NEP89 quenched the two films, and PET-MAD relaxed them, and then, with every mass set to 25 u, melted the middle of the stack at 5000 K, held it at 3200 K for 4.5 ps, cooled it to 1400 K in 9 ps and then to 100 K, and relaxed it. r²SCAN at 500 eV (PAW, Γ point, dipole correction) then relaxed it for up to 12 steps, towards 0.12 eV/Å. Atoms tagged 0 stayed where the potentials put them, and those tagged 2 moved as one body. The undoped stacks' and crystalline oxides' values were calculated beforehand in the DFT code, with the same PAW files. A threshold shift is the vacuum step of a blank, which is the same stack with a layer of HfO₂, less this stack's.", "check_against_measurements": "This method missed its check: for six elements, differences between mean shifts were 0.32 V off, where 0.25 was allowed and predicting no change gives 0.44. That supports a large change's direction, and not its size. The other quantities are unchecked. No measured shift was compared for Ca. Measured with Sc alone, in other stacks: −0.05 V for a whole film of its oxide, with fixed charge taken out (Adachi et al., ECS Transactions 11(4), 157, 2007).", "limits": "There is no silicon channel, gate metal or fixed charge, and the layer was put at the interface by hand. The potentials have no explicit long-range electrostatics. PET-MAD's energies favour large dipoles more than r²SCAN's do, so it probably exaggerates differences between layers. The slab's free faces can set its gap. The melt's height is fixed by an assumed volume for each oxide, which the added thickness mostly repeats.", "note": "This is one small glass. Its step scatters from glass to glass by 0.6 to 1.2 V, depending on the layer, so only the mean of many is a prediction. A state's shares are as the DFT code divides it among the atoms, and another division would give other shares.", "zero_of_the_shifts": "The blank only adds HfO₂ to HfO₂, which should shift nothing, yet its vacuum step lies 0.26 ± 0.05 V from that of the stack with no layer, for an unknown cause. So the zero of these shifts is unsure by about that much, and those from the blank were mostly more negative than the measured ones.", "threshold_shift_of_all_cells_V": {"mean": -0.496, "standard_error": 0.076, "cells": 128, "mean_from_the_stack_with_no_layer": -0.231}, "r2SCAN": {"vacuum_step_hafnia_less_silica_eV": -1.754, "slab_gap_eV": 3.884, "highest_filled_state_shares": {"Si": 0.0, "O": 0.93, "Hf": 0.02, "Ca": 0.03, "Sc": 0.02}, "lowest_empty_state_shares": {"Si": 0.0, "O": 0.4, "Hf": 0.6, "Ca": 0.0, "Sc": 0.0}, "threshold_shift_V": 0.06, "largest_force_left_eV_per_angstrom": 0.61, "dopants": {"Ca": {"effective_coordination_number": 3.68, "oxygen_bond_angstrom": 2.319, "share_of_its_oxygens_on_Si": 0.6, "share_of_its_oxygens_on_Hf": 0.53}, "Sc": {"effective_coordination_number": 4.5, "oxygen_bond_angstrom": 2.05, "share_of_its_oxygens_on_Si": 0.47, "share_of_its_oxygens_on_Hf": 0.41}}, "Si_O_Si_bridges": 39, "oxygens_on_one_Si": 18, "O_O_bonds": 0}, "structure_from_the_learned_potentials": {"cell_angstrom": [10.5, 10.5, 29.0], "elements": "Si O O O O O Si O O O O O Si Si O Si O O O Si O O O Si O Si Si Si O O Si Si O Si Si Si O O O Si Si O Si O O Si O O O O O Si O Si O O O O Si O Si O Si O O O O O O O O O O O O O O O Hf Hf O O O O O Hf Hf Hf Hf O O O O O O O Hf O Hf Hf O Hf O Hf Hf O O O O O Hf O O O O O O Hf O O O Hf O O Hf Hf O Hf O O Hf O Hf Hf O Hf O O O O O O Hf Hf O Ca O O Sc Ca O Ca O O O Sc O O Sc Sc O Ca", "tags": "110111110011111110000100100001110110001000001000001010101010001011100111111222121221212111212211212222212221112112122112121111122212212211122211111111111111111111", "positions_angstrom": [[10.107, 2.238, 11.849], [1.234, 5.148, 10.012], [5.498, 1.942, 7.917], [1.82, 8.885, 12.393], [8.599, 2.018, 12.391], [5.195, 8.419, 12.08], [2.218, 6.395, 9.522], [0.931, 3.658, 17.433], [8.62, 5.064, 6.817], [3.021, 6.167, 8.123], [3.972, 1.793, 10.078], [9.538, 6.095, 11.464], [6.541, 8.239, 11.196], [7.316, 3.011, 12.381], [6.859, 6.592, 11.419], [7.814, 3.656, 15.438], [7.873, 8.905, 11.796], [2.45, 4.68, 5.914], [6.457, 4.384, 8.146], [3.416, 8.642, 6.378], [3.221, 0.674, 7.557], [8.309, 5.821, 9.311], [1.993, 8.897, 7.174], [6.089, 3.212, 7.095], [7.371, 2.318, 16.21], [8.752, 9.887, 7.439], [2.376, 6.126, 6.608], [6.188, 8.374, 7.929], [5.011, 3.895, 6.091], [3.984, 0.62, 12.39], [0.468, 5.234, 11.417], [4.384, 2.055, 11.688], [9.232, 0.253, 6.14], [8.05, 5.674, 10.882], [0.419, 3.175, 15.942], [0.744, 7.982, 7.701], [3.233, 3.182, 7.91], [9.786, 8.64, 7.612], [1.098, 7.584, 9.239], [7.53, 5.58, 7.933], [8.826, 3.444, 6.718], [0.48, 1.343, 7.757], [0.002, 1.269, 6.198], [3.533, 9.895, 5.348], [1.275, 6.007, 12.575], [3.462, 3.5, 6.31], [7.404, 2.807, 6.247], [4.726, 8.61, 7.311], [8.807, 0.345, 8.758], [3.287, 2.171, 5.404], [3.08, 5.562, 16.263], [3.953, 1.818, 8.459], [10.296, 9.577, 14.907], [2.821, 0.724, 5.951], [0.271, 1.567, 15.949], [9.991, 2.781, 5.79], [6.013, 2.244, 11.864], [9.069, 2.975, 8.26], [2.851, 6.97, 15.459], [6.768, 6.92, 7.511], [9.789, 1.638, 8.817], [0.836, 6.633, 6.77], [0.794, 0.025, 15.748], [7.237, 9.408, 7.265], [3.624, 3.182, 12.503], [10.312, 1.887, 10.295], [0.039, 3.798, 12.067], [3.229, 7.18, 5.697], [1.272, 0.677, 5.436], [1.337, 3.841, 14.812], [7.703, 4.173, 11.334], [6.241, 8.492, 9.568], [0.983, 5.153, 19.61], [8.982, 5.414, 19.943], [0.948, 1.739, 19.229], [10.1, 5.305, 23.603], [2.043, 5.311, 23.642], [7.612, 3.563, 21.834], [2.547, 8.706, 18.218], [0.895, 0.056, 23.223], [9.175, 7.036, 17.867], [10.138, 3.555, 21.646], [2.045, 8.805, 23.642], [6.568, 7.087, 18.004], [4.845, 5.317, 23.584], [10.352, 0.034, 19.498], [3.476, 8.81, 22.108], [10.305, 3.465, 19.444], [2.54, 5.393, 18.243], [3.627, 0.013, 18.022], [4.847, 1.816, 23.586], [1.276, 7.062, 17.951], [10.137, 7.057, 21.646], [4.886, 7.062, 21.626], [1.041, 9.955, 17.265], [6.259, 5.079, 19.407], [8.728, 5.313, 22.13], [3.462, 2.006, 16.134], [8.728, 1.813, 22.13], [0.896, 7.058, 23.225], [7.614, 7.065, 21.835], [6.136, 0.065, 23.218], [4.845, 8.814, 23.582], [2.167, 0.188, 12.926], [0.897, 3.557, 23.225], [2.357, 0.057, 21.824], [4.885, 3.56, 21.63], [0.549, 1.229, 12.643], [3.754, 5.325, 20.042], [3.786, 7.035, 18.258], [6.138, 3.564, 23.217], [8.981, 1.751, 19.969], [6.253, 8.876, 19.732], [7.285, 5.315, 23.647], [3.764, 8.85, 19.971], [2.36, 3.56, 21.828], [10.101, 8.813, 23.602], [7.646, 8.847, 18.152], [7.29, 5.028, 16.168], [2.047, 1.806, 23.642], [7.881, 8.499, 16.14], [6.138, 7.065, 23.215], [8.985, 0.034, 17.992], [3.224, 8.387, 16.194], [5.218, 7.068, 19.57], [7.822, 5.464, 18.192], [6.228, 1.99, 19.315], [3.477, 1.81, 22.11], [7.288, 1.816, 23.652], [7.61, 0.066, 21.836], [4.937, 3.543, 19.619], [7.285, 8.816, 23.648], [3.476, 5.312, 22.11], [5.056, 0.067, 19.479], [2.357, 7.06, 21.823], [8.728, 8.816, 22.129], [1.049, 8.895, 19.682], [1.202, 6.959, 15.186], [3.764, 1.781, 19.974], [4.884, 0.063, 21.629], [10.105, 1.807, 23.599], [10.136, 0.053, 21.643], [10.426, 7.058, 19.521], [7.761, 1.644, 18.081], [9.474, 3.838, 15.389], [9.84, 8.41, 12.61], [3.661, 3.678, 18.126], [6.384, 10.489, 17.778], [3.417, 7.577, 12.31], [3.563, 3.79, 14.691], [3.302, 6.706, 10.613], [6.948, 6.998, 14.802], [2.191, 0.06, 14.882], [8.991, 8.741, 19.896], [9.196, 6.799, 14.385], [9.824, 7.911, 15.929], [7.192, 3.658, 13.904], [3.784, 6.779, 14.14], [0.276, 5.49, 14.207], [2.689, 1.932, 17.916], [8.727, 3.546, 18.133], [4.341, 0.031, 15.879]]}, "structure_after_r2SCAN": {"cell_angstrom": [10.5, 10.5, 29.0], "elements": "Si O O O O O Si O O O O O Si Si O Si O O O Si O O O Si O Si Si Si O O Si Si O Si Si Si O O O Si Si O Si O O Si O O O O O Si O Si O O O O Si O Si O Si O O O O O O O O O O O O O O O Hf Hf O O O O O Hf Hf Hf Hf O O O O O O O Hf O Hf Hf O Hf O Hf Hf O O O O O Hf O O O O O O Hf O O O Hf O O Hf Hf O Hf O O Hf O Hf Hf O Hf O O O O O O Hf Hf O Ca O O Sc Ca O Ca O O O Sc O O Sc Sc O Ca", "tags": "110111110011111110000100100001110110001000001000001010101010001011100111111222121221212111212211212222212221112112122112121111122212212211122211111111111111111111", "positions_angstrom": [[10.028, 2.235, 11.827], [1.436, 5.152, 10.046], [5.498, 1.942, 7.917], [1.796, 9.176, 12.314], [8.488, 2.066, 12.293], [5.658, 8.465, 12.29], [2.29, 6.492, 9.55], [0.729, 3.833, 17.263], [8.62, 5.064, 6.817], [3.021, 6.167, 8.123], [3.958, 1.681, 10.058], [9.582, 5.994, 11.394], [6.788, 8.278, 11.122], [7.203, 3.037, 12.286], [6.978, 6.618, 11.388], [7.668, 3.729, 15.291], [8.189, 8.902, 11.554], [2.45, 4.68, 5.914], [6.457, 4.384, 8.146], [3.416, 8.642, 6.378], [3.221, 0.674, 7.557], [8.349, 5.841, 9.27], [1.993, 8.897, 7.174], [6.089, 3.212, 7.095], [7.275, 2.339, 16.0], [8.752, 9.887, 7.439], [2.376, 6.126, 6.608], [6.188, 8.374, 7.929], [5.011, 3.895, 6.091], [4.063, 0.101, 12.154], [0.531, 5.197, 11.372], [4.377, 1.619, 11.653], [9.232, 0.253, 6.14], [8.101, 5.634, 10.827], [0.24, 3.282, 15.8], [0.744, 7.982, 7.701], [3.233, 3.182, 7.91], [9.786, 8.64, 7.612], [1.081, 7.584, 9.24], [7.53, 5.58, 7.933], [8.826, 3.444, 6.718], [0.48, 1.343, 7.757], [0.002, 1.269, 6.198], [3.533, 9.895, 5.348], [1.273, 5.999, 12.536], [3.462, 3.5, 6.31], [7.404, 2.807, 6.247], [4.726, 8.61, 7.311], [8.807, 0.345, 8.758], [3.287, 2.171, 5.404], [2.976, 5.723, 15.989], [3.953, 1.818, 8.459], [10.227, 9.648, 14.945], [2.821, 0.724, 5.951], [0.074, 1.685, 15.849], [9.991, 2.781, 5.79], [5.867, 2.22, 11.899], [9.069, 2.975, 8.26], [2.698, 7.166, 15.237], [6.768, 6.92, 7.511], [9.789, 1.638, 8.817], [0.836, 6.633, 6.77], [0.693, 0.168, 15.707], [7.237, 9.408, 7.265], [3.303, 2.352, 12.644], [10.319, 1.855, 10.293], [0.046, 3.767, 11.995], [3.229, 7.18, 5.697], [1.272, 0.677, 5.436], [1.22, 3.882, 14.688], [7.564, 4.153, 11.183], [6.233, 8.516, 9.57], [0.866, 5.256, 19.423], [8.853, 5.476, 19.74], [0.828, 1.868, 19.085], [9.986, 5.364, 23.401], [1.929, 5.37, 23.44], [7.497, 3.622, 21.632], [2.424, 8.786, 18.092], [0.781, 0.114, 23.021], [9.033, 7.097, 17.651], [10.023, 3.613, 21.444], [1.93, 8.863, 23.44], [6.444, 7.154, 17.846], [4.73, 5.376, 23.382], [10.249, 0.125, 19.278], [3.361, 8.868, 21.906], [10.169, 3.578, 19.25], [2.394, 5.48, 18.014], [3.582, 0.045, 17.882], [4.732, 1.875, 23.384], [1.133, 7.168, 17.757], [10.023, 7.116, 21.444], [4.772, 7.12, 21.424], [1.035, 10.281, 17.27], [6.111, 5.119, 19.194], [8.614, 5.371, 21.928], [3.501, 2.016, 16.055], [8.613, 1.872, 21.928], [0.781, 7.116, 23.023], [7.499, 7.123, 21.633], [6.022, 0.124, 23.016], [4.731, 8.873, 23.38], [2.143, 0.498, 12.935], [0.782, 3.615, 23.023], [2.243, 0.116, 21.622], [4.771, 3.619, 21.428], [0.364, 1.23, 12.717], [3.614, 5.385, 19.836], [3.653, 7.1, 18.068], [6.023, 3.622, 23.015], [8.852, 1.798, 19.759], [6.136, 8.944, 19.532], [7.171, 5.373, 23.445], [3.652, 8.9, 19.803], [2.245, 3.619, 21.626], [9.986, 8.872, 23.4], [7.516, 8.904, 17.935], [7.103, 5.038, 16.051], [1.933, 1.865, 23.44], [7.689, 8.579, 15.906], [6.023, 7.123, 23.012], [8.88, 0.083, 17.779], [3.02, 8.53, 16.081], [5.088, 7.116, 19.371], [7.662, 5.526, 17.982], [6.087, 2.064, 19.09], [3.362, 1.868, 21.908], [7.174, 1.875, 23.45], [7.495, 0.125, 21.634], [4.774, 3.616, 19.404], [7.171, 8.875, 23.446], [3.361, 5.371, 21.908], [4.992, 0.137, 19.303], [2.242, 7.118, 21.621], [8.613, 8.874, 21.927], [0.91, 8.959, 19.527], [1.05, 7.089, 14.995], [3.633, 1.841, 19.77], [4.77, 0.122, 21.427], [9.991, 1.865, 23.397], [10.021, 0.112, 21.441], [10.283, 7.136, 19.319], [7.652, 1.701, 17.882], [9.322, 3.95, 15.206], [10.132, 8.484, 12.505], [3.463, 3.744, 17.924], [6.275, 10.552, 17.568], [3.62, 8.198, 12.155], [3.425, 3.75, 14.741], [3.34, 7.06, 10.602], [6.858, 7.418, 14.117], [2.089, 0.244, 14.846], [8.861, 8.803, 19.692], [9.084, 6.892, 14.137], [9.603, 7.938, 15.742], [7.052, 3.743, 13.758], [3.646, 7.231, 13.915], [0.151, 5.566, 14.081], [2.582, 1.894, 17.799], [8.586, 3.603, 17.946], [4.362, 0.036, 15.808]]}, "run_times": ["melt and quench of 2 cells with the learned potential PET-MAD, 64 runs (162 atoms): 2,606 to 8,072 s each on 4 vCPUs (AMD EPYC, Intel Xeon).", "r²SCAN relaxation, 128 runs (162 atoms): 84 to 991 s each on 16 vCPUs (AMD EPYC, Intel Xeon).", "HSE06 single point, 4 runs (162 atoms): 425 to 813 s each on 16 vCPUs (AMD EPYC, Intel Xeon)."]}